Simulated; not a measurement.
{"defect": "La in place of Al", "place": "2.4 Å from the electrode's outer plane at interface 1", "stack": "amorphous Al₂O₃ between Mo(110) electrodes with 6.2 more O per nm²", "series": ["La in place of the oxide's cation, in a stack of amorphous Al₂O₃ between Mo(110) electrodes with 6.2 more O per nm², by its depth", "Impurities in place of the oxide's cation at interface 1, in a stack of amorphous Al₂O₃ between Mo(110) electrodes with 6.2 more O per nm², by the element", "La in place of the oxide's cation at the interface, for amorphous Al₂O₃ between electrodes, by the electrode"], "model": "The clean cell has 259 atoms and an area of 112 Å², with sides of 10.3 and 10.9 Å. It repeats the electrode and the oxide with no vacuum, so it's a shorted capacitor with two interfaces, whose outer planes of metal are 19.3 Å apart. The electrode is 5 atomic planes of bcc Mo(110). It has r²SCAN's lattice. The oxide has 7 O atoms beyond its formula for each interface. So thin a glass lies partly in layers along the electrodes. The learned potential PET-MAD melted the oxide and cooled it over 19 ps to its bulk's density, with springs that kept the electrode whole and the layers from mixing. r²SCAN took one of 3 such stacks, in which less space charge was frozen than in the lowest, tried 14 local disturbances on it (none of the last round lowered it by over 0.06 eV), and relaxed its atoms and period. It is one model, and a real interface has many structures. A barrier comes from a straight line through the oxide's inner potentials, extended towards the metal, though in a glass they can bend. ", "method": "Plane-wave PAW DFT, with waves that fade out about a cutoff of 510 eV and end at 561, a shifted 2×2×1 k-mesh and 0.2 eV of Gaussian smearing, extrapolated to none. The meta-GGA r²SCAN relaxed all the atoms. The screened hybrid HSE06, the meta-GGA LAK and the GGA PBEsol are single points on its structures. Each functional's last run had a search for lower electronic states, and a free spin unless a note says otherwise. A hybrid gives the oxide the widest gap of these, and is the least suited to the metal. The learned potential PET-MAD relaxed 13 starts at this site. r²SCAN relaxed 4 of the resulting forms. Before r²SCAN's lowest form was chosen, another learned potential relaxed 64 distortions of the best so far, and r²SCAN relaxed 1 of the new forms that it gave. The lattice is the clean stack's. Every formation energy includes r²SCAN's step to a 4×4×1 mesh, which is −0.03 eV. The oxide's band edges are its bulk's in the same functional, lined up by the potential at its inner atoms. A glass's lie in the tails of its bands. The cell is neutral, so any charge on the defect comes from the electrodes, whose Fermi level sets it. Every value is for this cell's 8.9 × 10¹³ defects per cm², with no correction to a lone defect. Inside the oxide that density favours smaller charges, lowers a positive defect's levels and raises a negative one's. No value has vibrations or temperature.", "known_errors": "Against 10 measured barriers for electrons, in stacks with stoichiometric interfaces, HSE06 was 1.34 eV off on average (42% of their size), mostly too low. That failed our check, as it did no better between like cases than predicting no change. Against 8 measured barriers for electrons, in stacks with oxidised interfaces, HSE06 was 0.80 eV off on average (25% of their size), mostly too low. That failed our check, as it did no better between like cases than predicting no change. A defect's shift of the barrier had the measured sign in 9 of 9 cases in HSE06, as a median over sites, though 7 of those medians were under 0.1 eV. No formation energy or size of a shift was checked. Where this model's barriers differ from a real gate's, a defect inside the oxide can take another charge there, and its energy differs by about its charge times that. In r²SCAN, doubling the cell's area (at one k-point) lowered the formation energies of charged defects inside the oxide by 0.07 to 0.21 eV in HfO₂ (four cases, averaging 3.5% of their mean size) and by 0.4 to 0.5 eV in SiO₂ (three, 23%). It moved two in amorphous Al₂O₃ by −0.1 and +0.7 eV, the second of which had rebuilt the small cell's glass, and two at an interface by up to 0.06 eV. A harder search, from other random starts, agreed within 0.02 eV in 22 of 23 sampled cases, and lowered one O vacancy in a glass by 1.4 eV (23%). Both used only PET-MAD. Further starts from another learned potential lowered 5 of 50 cases by over 0.1 eV, by a median of 0.4 eV (19%) and up to 4.8, and the method says whether this case had those. No search annealed, so a lower form can still be missed, above all in a glass.", "conventions": "A formation energy exchanges atoms with double hcp La and fcc Al. A solid element has its r²SCAN structure and no spin, and a hybrid's energy for a metal is a doubtful zero. Edges and peaks count from the Fermi level, and the near atoms' places from the defect, with z rising through the oxide from interface 1 to 2. The barrier runs from the Fermi level to the oxide's conduction edge. The bands' shift fades towards a far electrode because the two are shorted. The barrier's shift follows that of the bands back to the nearer interface, and a positive one raises the electrode's effective work function. A peak is one in the density of Kohn–Sham states on the oxide's atoms near the defect, between −5 and +2.8 eV, and isn't a charge transition level. An orbital of both spins that lay wholly on those atoms would count as two states.", "the_site_in_the_clean_stack_in_r²SCAN": [{"atom": "Al113", "bonds_angstrom": ["O 1.80", "O 1.83", "O 1.84", "O 1.88", "O 2.05"], "bader_charge": 2.56}], "formation_energy_eV": {"HSE06": 0.33, "LAK": 0.71, "r²SCAN": 0.47, "PBEsol": 0.25}, "electron_barrier_of_the_clean_interface_eV": {"HSE06": 1.79, "LAK": 1.5, "r²SCAN": 1.46, "PBEsol": 1.01}, "shift_of_that_barrier_eV": {"HSE06": 0.03, "LAK": 0.02, "r²SCAN": 0.03, "PBEsol": 0.03}, "agreement_of_the_functionals": {"formation_energy": "the same sign in all, with a spread of 0.46 eV, or 105% of its mean size", "shift_of_the_barrier": "within 0.02 eV of zero in some, with a spread of 0.01 eV"}, "relaxed_structure": {"r²SCAN": {"bonds_angstrom": {"La260": {"O97": 2.21, "O214": 2.28, "O227": 2.3, "O251": 2.35, "O150": 2.59, "O247": 3.09}}, "broken_bonds_angstrom": {"Mo80–O165": 2.94, "O147–Al217": 2.93}, "largest_move_of_a_host_atom_angstrom": {"within 5 Å": 0.81, "beyond": 0.22}, "near_atoms_angstrom": {"La260": [0.0, 0.0, 0.0], "O97": [0.37, 1.91, 1.05], "O214": [0.69, -1.44, 1.62], "O227": [-1.83, -0.82, 1.11], "O251": [1.95, -0.37, -1.26], "O150": [-0.42, -2.22, -1.26], "Mo67": [1.05, 0.89, -2.66], "O247": [-2.83, 0.43, -1.14], "Al225": [-3.05, 0.3, 0.64], "Al222": [-0.95, -2.05, 2.19], "O168": [2.81, 0.48, 1.5], "Mo71": [-1.53, -1.18, -2.62], "Al226": [2.31, -1.11, 2.2], "Mo80": [-1.6, 1.6, -2.54], "Mo70": [1.29, -1.95, -2.47], "Al142": [1.99, 2.15, 1.78], "O147": [-2.72, 1.96, 1.13]}}}, "other_minima_without_the_electronic_search": {"r²SCAN": [{"eV_higher": 0.22, "bonded_to": "seven O"}, {"eV_higher": 0.33, "bonded_to": "seven O and one Mo"}]}, "electrons": {"HSE06": {"oxide_edges_nearest_the_defect_in_the_clean_stack_eV": {"valence": -3.65, "conduction": 1.79}, "those_edges_as_the_layer_of_defects_shifts_them_eV": {"valence": -3.61, "conduction": 1.83}, "peaks_that_it_adds_in_that_gap": "none found", "bader_electrons_gained_by_the_electrode": 0.04, "bader_charges": {"La260": 2.03, "O97": -1.64, "O214": -1.62, "O227": -1.62, "O251": -1.23, "O150": -1.21, "O247": -1.44}, "their_changes_from_the_clean_stack": {"O97": 0.09, "O214": 0.09, "O227": 0.09, "O251": 0.15, "O150": 0.1, "O247": 0.0}, "spin_on_the_near_atoms_muB": 0.0, "shift_of_the_oxide's_bands_eV_by_distance_from_that_interface": {"4 Å": 0.04, "7 Å": 0.0, "10 Å": -0.04, "13 Å": -0.04, "16 Å": -0.06}}, "LAK": {"oxide_edges_nearest_the_defect_in_the_clean_stack_eV": {"valence": -2.98, "conduction": 1.5}, "those_edges_as_the_layer_of_defects_shifts_them_eV": {"valence": -2.94, "conduction": 1.54}, "peaks_that_it_adds_in_that_gap": "none found", "bader_electrons_gained_by_the_electrode": 0.02, "bader_charges": {"La260": 2.01, "O97": -1.64, "O214": -1.62, "O227": -1.62, "O251": -1.24, "O150": -1.22, "O247": -1.45}, "their_changes_from_the_clean_stack": {"O97": 0.09, "O214": 0.1, "O227": 0.1, "O251": 0.15, "O150": 0.1, "O247": 0.0}, "spin_on_the_near_atoms_muB": 0.0, "shift_of_the_oxide's_bands_eV_by_distance_from_that_interface": {"4 Å": 0.03, "7 Å": -0.01, "10 Å": -0.05, "13 Å": -0.04, "16 Å": -0.06}}, "r²SCAN": {"oxide_edges_nearest_the_defect_in_the_clean_stack_eV": {"valence": -2.92, "conduction": 1.46}, "those_edges_as_the_layer_of_defects_shifts_them_eV": {"valence": -2.87, "conduction": 1.5}, "peaks_that_it_adds_in_that_gap": "none found", "bader_electrons_gained_by_the_electrode": 0.03, "bader_charges": {"La260": 1.98, "O97": -1.63, "O214": -1.61, "O227": -1.61, "O251": -1.2, "O150": -1.18, "O247": -1.43}, "their_changes_from_the_clean_stack": {"O97": 0.1, "O214": 0.1, "O227": 0.1, "O251": 0.16, "O150": 0.11, "O247": 0.0}, "spin_on_the_near_atoms_muB": 0.0, "shift_of_the_oxide's_bands_eV_by_distance_from_that_interface": {"4 Å": 0.04, "7 Å": 0.0, "10 Å": -0.04, "13 Å": -0.04, "16 Å": -0.06}}, "PBEsol": {"oxide_edges_nearest_the_defect_in_the_clean_stack_eV": {"valence": -2.6, "conduction": 1.01}, "those_edges_as_the_layer_of_defects_shifts_them_eV": {"valence": -2.57, "conduction": 1.05}, "peaks_that_it_adds_in_that_gap": "none found", "bader_electrons_gained_by_the_electrode": 0.03, "bader_charges": {"La260": 1.9, "O97": -1.59, "O214": -1.57, "O227": -1.57, "O251": -1.15, "O150": -1.12, "O247": -1.37}, "their_changes_from_the_clean_stack": {"O97": 0.1, "O214": 0.11, "O227": 0.1, "O251": 0.16, "O150": 0.11, "O247": 0.0}, "spin_on_the_near_atoms_muB": 0.0, "shift_of_the_oxide's_bands_eV_by_distance_from_that_interface": {"4 Å": 0.04, "7 Å": 0.0, "10 Å": -0.04, "13 Å": -0.03, "16 Å": -0.05}}}, "run_times": ["search of the defect's forms with the learned potential PET-MAD (259 atoms): 289 s on 16 vCPUs (AMD EPYC).", "relaxation with r²SCAN, 6 runs (259 atoms): 69 to 498 s each on 16 vCPUs (AMD EPYC).", "single point with r²SCAN, 4 runs (259 atoms): 315 to 1,462 s each on 16 vCPUs (AMD EPYC).", "relaxations with a learned potential, and not DFT (259 atoms): 14 s on one shared H100.", "single point with HSE06 (259 atoms): 155 s on one H200.", "single point with HSE06 (259 atoms): 190 s on one H100.", "single point with LAK, 2 runs (259 atoms): 894 to 2,009 s each on 16 vCPUs (AMD EPYC).", "single point with PBEsol, 2 runs (259 atoms): 379 to 824 s each on 16 vCPUs (AMD EPYC)."]}